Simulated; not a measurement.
{"formula": "Ba2CdBi2", "space_group": "Ibam", "property": "relaxed structure and formation energy", "method": {"name": "r²SCAN+rVV10", "program": "our DFT code"}, "notes": ["A learned potential took the relaxation's first steps, and DFT finished it. No distortion of lower symmetry was looked for, except any that an order of spins or orbitals brings, so the crystal may be unstable against one.", "The hull is built from a list of measured and predicted phases of these elements, in the same method. Most of those were relaxed by a learned potential and then loosely by DFT, which in a few left the potential's cell as it was.", "Without spin–orbit coupling, which lowers free atoms of Tl, Pb, Bi and Po, the cohesive energy is too high.", "The formation energy is relative to bcc Ba, hcp Cd and rhombohedral Bi.", "Without spin–orbit coupling, the gap in r²SCAN+rVV10 of a compound of Pb, Bi or Po can be far wider than the real one, as it is in PbTe and Bi₂Te₃.", "With spin–orbit coupling a gap in r²SCAN+rVV10 is usually too narrow, so it needn't be nearer the real one than the gap without."], "caution": "Some of these results are doubtful; see the notes after them.", "values": {"formation_energy_eV_per_atom": -0.948, "energy_above_hull_meV_per_atom": 6, "cohesive_energy_eV_per_atom": 3.12, "band_gap_eV": 0.3, "gap_is_direct": false, "least_direct_gap_eV": 0.56, "density_g_per_cm3": 6.8, "volume_Å3_per_atom": 39.32, "magnetic_order": "none", "formation_energy_with_spin_orbit_eV_per_atom": -0.935, "band_gap_with_spin_orbit_eV": 0.0, "states_at_fermi_level_with_spin_orbit_per_eV_per_atom": null, "dimensions_of_bonding": 3, "is_polar": false, "nearest_neighbours_Å": {"Cd–Bi": 2.99, "Ba–Cd": 3.48}, "neighbours": {"Ba": "2 Cd at 3.48 Å and 6 Bi at 3.59 to 3.86 Å", "Cd": "4 Bi at 2.99 Å and 4 Ba at 3.48 Å", "Bi": "2 Cd at 2.99 Å (75° apart) and 6 Ba at 3.59 to 3.86 Å"}, "shortest_distances_of_other_pairs_Å": {"Cd–Cd": 3.62}, "lowest_mixture_of_other_formulas": [{"formula": "Ba11Cd8Bi14", "space_group": "C2/m", "share_of_atoms": 0.54, "formation_energy_eV_per_atom": -0.831, "structure_is_from": "the Materials Project"}, {"formula": "Ba5Bi4", "space_group": "Cmce", "share_of_atoms": 0.385, "formation_energy_eV_per_atom": -1.187, "structure_is_by_analogy": true}, {"formula": "BaCd11", "space_group": "I4_1/amd", "share_of_atoms": 0.075, "formation_energy_eV_per_atom": -0.208, "structure_is_from": "the Materials Project"}], "energy_above_that_mixture_meV_per_atom": -27}, "structure": {"cell": {"a": 7.447, "b": 14.585, "c": 7.24}, "sites": [["Ba", "8j", 0.2031, 0.3636, 0], ["Cd", "4a", 0, 0, 0.25], ["Bi", "8j", 0.2203, 0.1179, 0]], "relaxed_in": "r²SCAN+rVV10", "before_relaxation": {"source": "a guess, made by putting other elements into another crystal's structure, and relaxing or resizing it with learned potentials", "space_group": "Ibam", "cell": {"a": 7.484, "b": 14.708, "c": 7.323}, "sites": [["Ba", "8j", 0.2008, 0.3642, 0], ["Cd", "4a", 0, 0, 0.25], ["Bi", "8j", 0.2171, 0.117, 0]]}}, "notes_on_the_results": {"notes": ["The values with spin–orbit coupling rest on a further run, with no atom moved. All the others leave it out. In our tests on six compounds, our DFT code and VASP differed by 0.01 eV per atom on average in the coupling's effect on the formation energy. Its states at the Fermi level have no value with spin–orbit coupling, since the mesh of k-points doesn't resolve so few.", "With a gap as narrow as this crystal's, r²SCAN+rVV10 can put the wrong valley lowest, as it does in Ge.", "The crystal lies 6 meV per atom above another structure of this formula, one built by analogy with a form of Ba₂CdAs₂, in space group Cmc2_1. That structure has a formation energy of −0.953 eV per atom and 39.3 Å³ per atom, and is listed with 10 atoms in its primitive cell. On its own mesh of k-points, that structure's gap is 0.3 eV in r²SCAN+rVV10 (a full calculation, which looks between those k-points, may find it up to 1 eV narrower, or closed).", "The relaxed crystal is itself among the listed phases, one built by analogy with a form of Ba₂ZnBi₂.", "No moments survive from a start with parallel spins.", "The band gap is indirect, from Γ to the zone-boundary point k = (0, 1, 0). The least direct gap lies at the zone-boundary point k = (0, 1, 0). Here k is in the reciprocal axes of the conventional cell.", "With spin–orbit coupling it has no gap, as the valence and conduction bands overlap by at least 0.22 eV."], "on_the_method": {"known_error": "On compounds with a large volume per atom in our tests, it missed measured formation enthalpies by 0.06 eV per atom and volumes by 1.7% on average. Its competing phases and elements may have used any of our builds. Put on one zero, their energies agreed within 0.13 meV per atom in nine of ten, but about one magnetic run in fifty ended in another state."}}, "run_times": {"relaxation_and_ground_state": ["The learned potential PET-MAD, first guess at the structure, which DFT may not use (10 atoms): 17 s on 4 vCPUs (AMD EPYC).", "Our DFT code, r²SCAN+rVV10 single point, 5 runs (10 atoms): from 11 s (32 k-points, light settings) to 24 s (3×3×3 k-mesh, spin-polarised) on 4 vCPUs (Intel Xeon), summing to 86 s.", "Our DFT code, r²SCAN+rVV10 relaxation, 2 runs (10 atoms): 10 s (96 k-points, 2 steps) and 12 s (48 k-points, 6 steps) on 16 vCPUs (Intel Xeon).", "Our DFT code, r²SCAN+rVV10 single point with band energies (10 atoms, 72 k-points, bands at 59 k-points): 14 s on 16 vCPUs (Intel Xeon).", "Our DFT code, r²SCAN+rVV10 single point with band energies (10 atoms, 72 k-points, bands at 8 k-points): 19 s on 4 vCPUs (Intel Xeon).", "Our DFT code, r²SCAN+rVV10+SOC single point with band energies (10 atoms, 32 k-points, bands at 11 k-points): 15 s on 16 vCPUs (Intel Xeon).", "Our DFT code, r²SCAN+rVV10+SOC single point with density of states (10 atoms, 48 k-points, 384-point k-mesh for the density of states): 36 s on 16 vCPUs (Intel Xeon).", "Together these used 31 vCPU-minutes."]}}